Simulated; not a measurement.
{"title": "Diffusion of Na through NbB₂, by Nb vacancies", "series": ["Guests in NbB₂, on the Nb site", "Na in conducting borides, oxides and phosphides, on a metal's site"], "method": "Plane-wave PAW DFT in our DFT code, in a neutral periodic cell of the ideal crystal, of fixed size, at 0 K, with no zero-point energy or spin–orbit coupling. The learned potential PET-OMat-S 1.0 proposed starting structures, and gives none of the values. r²SCAN relaxed them with quicker settings: a 2×2×2 k-mesh, a smearing of 0.2 eV, coarser grids, larger cores for a host's late metals, and plane waves that fade out around 390 eV. r²SCAN's energies are single points at those structures, on a 6×6×5 mesh (interpolated from a coarser one) with that cutoff at 390 eV and a search for lower electronic and magnetic states, and are extrapolated from a smearing of 0.1 eV to none. PBEsol, RPBE and optB86b-vdW gave single points on the coarse mesh, with spin only where r²SCAN has moments and with those structures stretched to each one's own lattice, and take r²SCAN's correction for the mesh.", "search": "The potential found 7 forms and tried 40 paths between them. r²SCAN then made 8 relaxations, screened the saddles that could matter by single points, and made 4 climbing-image elastic bands, from bent starts. No saddle's vibrations were calculated. The search allows one vacancy, within 5.6 Å of the guest, and at most one host atom on a wrong site, so it leaves out clusters of vacancies. This is diffusion through the perfect lattice, while in a real film grain boundaries are often much faster.", "definitions": "The migration barrier is the highest saddle of the lowest path found on which the guest can travel without end, over the defect's lowest form. The pair has to travel as a whole, so the vacancy must also get round the guest, or leave it and come back. A binding energy is positive where the two attract. The activation energies are the highest saddle over the lone guest on its site, with and without the cost of making the vacancy, and hold at low temperature while few guests are paired. But where a vacancy costs less than the binding energy, most guests on these sites are paired in equilibrium, so the one with equilibrium vacancies counts from the pair, and equals the migration barrier. Clusters aren't allowed for. A guest that prefers another sort of site has to pay that difference too. A removed host atom joins its own pure element (body-centred cubic Nb; α-rhombohedral B), so energies for different sites aren't for one equilibrium. A relaxation volume is by how much the defect would swell the crystal at a fixed shape (which the bulk modulus also assumes), and directions are on the conventional cell's three axes.", "known_errors": "Against measurements, the main method's activation energies with equilibrium vacancies, taken at a pure element's chemical potential or midway between the two and not at these records' narrower limits, were 51% off on average (2.25 eV, and at worst 101% too high, for Mo in MoSi₂) for 10 cases in TiC, ZrC, NbC, NiAl, MoSi₂, TiSi₂, CoSi₂ and TiN, and 9 were too high. That misses our mark for the values. The other functionals erred alike. The cell's size and the search's limits explain a part. The rest, which wasn't tested, is probably that real samples are off stoichiometry, and diffuse by clusters of defects or along boundaries. So diffusion in a real film may be many decades faster. The barrier wasn't checked apart from the other terms. In tests, a final mesh 1.6 times as dense moved 9 barriers by 0.01 eV on average (0.4% of their size, and 0.03 eV at most), and 21 vacancies' formation energies by 0.03 eV on average (1.4% of their size, and 0.13 eV at most). Cells of twice the size moved 14 barriers by 0.09 eV on average (3.0% of their size, and 0.39 eV at most), and 12 vacancies' formation energies by 0.07 eV on average (2.3% of their size, and 0.29 eV at most). VASP in our DFT code's place moved 7 barriers by 0.01 eV on average (0.3% of their size, and 0.02 eV at most), and 4 vacancies' formation energies by 0.01 eV on average (0.3% of their size, and 0.02 eV at most). The search can miss a lower path or form. Of 53 routes that a test searched again, twice as hard and with other potentials, 4 ended with a saddle or a resting form over 0.1 eV lower, and 2 with one that much higher, by up to 23% of the barrier. Binding energies are less sure in proportion. The denser mesh moved 7 of them by 0.03 eV on average (9% of their size, and 0.06 eV at most), and the larger cells moved 10 by 0.04 eV (10%, and 0.14 eV at most).", "host": {"name": "NbB₂", "structure": "AlB₂ type", "space_group": "P6/mmm (191)", "r²SCAN lattice constants, Å": [3.102, 3.102, 3.324], "r²SCAN bulk modulus, GPa": 297, "supercell": "192 sites, at least 12.41 Å from their images", "formation energy, eV per atom": {"r²SCAN": -0.75, "PBEsol": -0.79, "RPBE": -0.71, "optB86b-vdW": -0.74}, "r²SCAN mean Bader charges, e": {"Nb": 1.42, "B": -0.71}}, "values": {"migration barrier, eV": {"r²SCAN": 6.3, "PBEsol": 6.59, "RPBE": 6.15, "optB86b-vdW": 6.26}, "vacancy's formation energy, eV": {"against pure Nb": {"r²SCAN": 1.35, "PBEsol": 1.87, "RPBE": 1.36, "optB86b-vdW": 1.57}}, "binding energy of the lowest pair, eV": {"r²SCAN": 0.03, "PBEsol": 0.02, "RPBE": 0.02, "optB86b-vdW": 0.01}, "activation energy at a fixed concentration of vacancies, eV": {"r²SCAN": 6.28, "PBEsol": 6.58, "RPBE": 6.14, "optB86b-vdW": 6.25}, "r²SCAN binding energy of a pair 5.37 Å apart, eV": 0.03, "the path's highest hop that moves the guest": {"in which": "the guest moves 3.0 Å", "its top over the lowest pair, eV": {"r²SCAN": 3.2, "PBEsol": 3.17, "RPBE": 2.97, "optB86b-vdW": 3.09}}, "directions": "That barrier is for travel within the (0 0 1) plane or any equivalent. A vacancy that goes further than 5.6 Å from the guest wasn't tried, and might open more directions at that barrier.", "migration barrier in all three dimensions (an upper bound), eV": {"r²SCAN": 8.69, "PBEsol": 9.01, "RPBE": 8.33, "optB86b-vdW": 8.67}, "agreement": "r²SCAN, PBEsol, RPBE and optB86b-vdW put the migration barrier from 6.15 to 6.59 eV, a spread of 7% of r²SCAN's value."}, "rates": {"about": "Each is log₁₀ of a rate in s⁻¹, as ν exp(−E/kT) with that functional's energy. ν is 5.6 THz, the frequency in a sine-shaped well of the limiting hop's r²SCAN height, length and mass. That leaves out the entropy and the number of equivalent hops, which can add two or more decades, and an error of 0.1 eV is 0.75 decades at 400 °C.", "one pair's passages over the highest saddle": {"100 °C": {"r²SCAN": -72.4, "PBEsol": -76.3, "RPBE": -70.4, "optB86b-vdW": -71.9}, "400 °C": {"r²SCAN": -34.4, "PBEsol": -36.6, "RPBE": -33.3, "optB86b-vdW": -34.2}, "800 °C": {"r²SCAN": -16.8, "PBEsol": -18.2, "RPBE": -16.1, "optB86b-vdW": -16.7}}}, "the lowest form, in r²SCAN": {"form": "The guest is on a site of Nb, 0.0 Å from its centre. Empty site: Nb (5.4 Å from the guest).", "guest's nearest atoms' distances, Å": {"B": [2.44, 2.44, 2.44, 2.44, 2.44, 2.44, 2.44, 2.44, 2.44, 2.44, 2.45, 2.45], "Nb": [3.1, 3.1, 3.1, 3.11, 3.11, 3.11]}, "guest's Bader charge, e": 0.79, "guest's Bader volume, Å³": 5.8, "guest's moment, μB": 0.0, "relaxation volume, Å³": -4.1, "atoms around the guest (x y z from it, Å)": "B 1.54 -0.89 -1.67; B 1.54 -0.89 1.67; B 1.54 0.90 -1.66; B -1.54 -0.89 -1.67; B -1.54 -0.89 1.67; B 1.54 0.90 1.67; B -1.55 0.90 -1.66; B 0.00 1.79 -1.66; B -1.55 0.90 1.66; B 0.00 1.79 1.66; B 0.00 -1.80 -1.66; B 0.00 -1.79 1.66; Nb 3.10 0.01 0.00; Nb 1.54 -2.69 0.00; Nb -3.10 0.00 0.00; Nb -1.54 -2.69 0.00; Nb 1.55 2.69 0.00; Nb -1.56 2.69 0.00; Nb 0.00 0.00 -3.35; Nb 0.00 0.00 3.35"}, "the highest saddle, in r²SCAN": {"on a hop in which": "an atom of Nb moves 3.07 Å", "that atom's nearest atoms' distances, Å": {"B": [2.1, 2.1, 2.2, 2.2, 2.7, 2.7, 2.71, 2.71], "Na": [2.56]}, "guest's nearest atoms' distances, Å": {"B": [2.38, 2.38, 2.4, 2.4, 2.4, 2.41, 2.48, 2.48, 2.48, 2.48, 2.72, 2.72], "Nb": [2.56, 3.02, 3.02, 3.07, 3.07]}, "guest's Bader charge, e": 0.78, "guest's Bader volume, Å³": 5.8, "guest's moment, μB": 0.01, "relaxation volume, Å³": 2.5, "atoms around the guest (x y z from it, Å)": "B -1.45 0.84 -1.69; B -1.45 0.84 1.69; B -1.43 -0.95 -1.68; B 0.11 1.72 -1.68; B -1.43 -0.95 1.68; B 0.11 1.72 1.68; B 0.15 -1.84 1.65; B 0.15 -1.84 -1.65; B 1.67 0.79 1.65; B 1.67 0.79 -1.65; Nb 2.22 -1.27 0.00; B 1.61 -0.93 -1.98; B 1.61 -0.93 1.98; Nb -1.47 2.64 0.00; Nb -3.02 -0.06 0.00; Nb 1.66 2.58 0.00; Nb -1.41 -2.73 0.00; Nb 0.07 -0.04 -3.42; Nb 0.07 -0.04 3.42"}, "path": {"about": "Energies here are r²SCAN's with the quicker settings, over form A, which is the lowest with the final ones. These hops can be repeated without end, and each round advances the guest by 1.55 Å along [1 1 0] on average.", "forms": {"A": {"energy, eV": 0.0, "form": "The guest is on a site of Nb, 0.0 Å from its centre. Empty site: Nb (5.4 Å from the guest)."}, "B": {"energy, eV": 0.59, "form": "The guest is on a site of Nb, 0.05 Å from its centre. Empty site: Nb (3.0 Å from the guest)."}}, "hops": [{"from": "B", "to": "B", "in which": "an atom of Nb moves 3.07 Å", "top, eV": 6.34}, {"from": "B", "to": "B", "in which": "the guest moves 3.0 Å", "top, eV": 3.16}]}, "notes_on_the_results": {"doubts": ["In r²SCAN this ideal crystal would gain by forming vacancies at any chemical potentials, so a real one probably differs from it, and nothing is given for an equilibrium."]}, "run_times": ["r²SCAN relaxation of the perfect supercell, in our DFT code (192 atoms): 84 s on 16 vCPUs (AMD EPYC).", "r²SCAN single points at the full cutoff, on the fine mesh with a search for lower electronic states, and on the coarse mesh, in our DFT code, 2 runs (191 to 192 atoms): 730 to 821 s each on 16 vCPUs (AMD EPYC).", "single points in PBEsol, RPBE, optB86b-vdW, in our DFT code, 2 runs (191 to 192 atoms): 158 to 238 s each on 8 vCPUs (AMD EPYC).", "relaxations of a reference crystal or molecule in each functional, in our DFT code, 8 runs (1 to 36 atoms): 5 to 49 s each on 8 vCPUs (AMD EPYC).", "a search for forms and paths with the learned potential PET-OMat-S 1.0, which only proposes structures (191 atoms): 1,186 s on 8 vCPUs (AMD EPYC).", "a stretch of the search for the lowest path, which is many r²SCAN relaxations and elastic bands, in our DFT code (191 atoms): 111 s on one H100.", "r²SCAN single points at the full cutoff, on the fine mesh with a search for lower electronic states, and on the coarse mesh, in our DFT code, 6 runs (191 to 192 atoms): 32 to 58 s each on one H100.", "single points in PBEsol, RPBE, optB86b-vdW, in our DFT code, 2 runs (191 to 192 atoms): 14 to 73 s each on one H100.", "a search for single sites' forms with the learned potential PET-OMat-S 1.0, which only proposes structures, 2 runs (191 to 192 atoms): 85 to 722 s each on 4 vCPUs (AMD EPYC).", "r²SCAN relaxations of one site, in our DFT code, 2 runs (191 to 192 atoms): 99 to 110 s each on 8 vCPUs (AMD EPYC, AMD EPYC 9755)."]}